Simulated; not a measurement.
{"formula": "Li2Sc2USe6", "space_group": "C2/m", "property": "refractive index and optical absorption", "method": {"name": "r²SCAN by independent particles, moved to HSE06's gap, without excitons, local fields, phonons or spin–orbit coupling", "program": "dft", "known_error": "We have no test on magnets, and in our tests on 54 other crystals with direct gaps over 1.2 eV, it missed the refractive index measured below the gap by 3% on average."}, "notes": ["Spin–orbit coupling, which is left out, splits a partly filled f shell, and may change the gap and this spectrum markedly.", "The onsets share the error of HSE06's gap. We have no test on such magnets, and in our tests on four magnetic dioxides of actinides HSE06 missed the measured gap by 0.3 eV on average.", "The remaining notes are on the crystal's structure and ground state.", "A partly filled 5f shell has several states in r²SCAN, and a calculation can end in one that is up to 0.1 eV per atom above the lowest, with another gap and another ranking of the magnetic orders.", "The ground state's moments on uranium are the spins alone, without the orbital moments that spin–orbit coupling brings. The real moments on uranium, and their order, may be quite different, or they may vanish.", "r²SCAN puts the filled 5f levels of uranium too high and the empty ones too low, so the real gap may be much wider than r²SCAN's.", "r²SCAN can choose the wrong magnetic order, or give one to a crystal that really has none."], "caution": "The crystal's structure or ground state is in some doubt; see the notes after the results.", "values": {"refractive_index_at_long_wavelengths": 2.49, "electronic_permittivity": 6.2, "refractive_index_at_589_nm": 2.68, "refractive_index_at_589_nm_by_polarisation": {"perpendicular to the ab plane": 2.48, "along a": 2.77, "along b": 2.79}, "birefringence_at_long_wavelengths": 0.217, "birefringence_at_589_nm": 0.307, "abbe_number": null, "onset_of_direct_absorption_at_1_per_μm_eV": 2.51, "onset_above_band_gap_eV": 0.31, "onset_of_direct_absorption_at_10_per_μm_eV": 3.38, "direct_absorption_at_589_nm_per_μm": 0, "efficiency_of_an_ideal_solar_cell_0.5_μm_thick_by_direct_absorption_percent": 13.6}, "structure": {"cell": {"a": 6.822, "b": 11.926, "c": 6.826, "beta": 109.56}, "sites": [["Li", "4g", 0, 0.1678, 0], ["Sc", "4h", 0, 0.3332, 0.5], ["U", "2c", 0, 0, 0.5], ["Se", "4i", 0.2622, 0, 0.2586], ["Se", "8j", 0.2494, 0.1743, 0.7407]], "relaxed_in": "r²SCAN", "starting_structure": "a calculated one from the Alexandria database"}, "ground_state": {"method": "r²SCAN", "program": "dft", "energy_above_hull_meV_per_atom": 21, "magnetic_order": "antiferromagnetic"}, "notes_on_the_results": {"notes": ["Every transition is moved up by 1.39 eV, which makes the least direct gap 2.20 eV, as in HSE06. That is also its band gap.", "The transition across r²SCAN's least direct gap is forbidden or nearly so: its Kane energy 2|p|²/m is under 0.01 eV. The first transition at that point whose mean Kane energy is 1 eV or more lies 2.09 eV higher.", "Direct absorption that is under 1 per μm, but can still matter in a thick piece, begins at the least direct gap of 2.20 eV.", "Some polarisation reaches 1 per μm at 2.35 eV, and at 2.60 eV all of them do, a spread of 0.25 eV. The first polarisation lies at 29° from b and the last at 18° from c, 65° apart. In between, the strongest absorption falls back to 1.6 per μm, at 2.52 eV.", "Up to 9 eV, the mean ε₂, smoothed by 0.1 eV, has peaks of 10 at 4.5 eV and 8.1 at 6.6 eV.", "The mean index rises by 0.2156 from 656 to 486 nm, for an Abbe number of 7.8, which doesn't count, since the crystal absorbs at or near those wavelengths.", "Sunlight (AM1.5G) offers 10.6 mA/cm² above the band gap of 2.20 eV, of which a film 500 nm thick on a mirror, with no reflection at its front, absorbs 7.8. With only the radiative loss of a perfect absorber with that gap, a film's efficiency would be 13.6%. That is as uncertain as the absorption near the edge.", "The shift exceeds the gap that it corrects, so the strength of the absorption near the edge is uncertain. Where that absorption is strong, the index is uncertain too, even at long wavelengths. In a magnet one shift for all transitions is crude, and those within an ion's own shell, which colour many such crystals, are missing. Its magnetic order, with its orbitals, has less symmetry than the given structure, and so adds to any difference between polarisations. Domains, or warmth, would average that part out. With uranium, spin–orbit coupling could lower the edge by anything from almost nothing to about 1.2 eV, and no value from this spectrum is corrected for that. If p, d or f levels of uranium form a band edge, spin–orbit coupling mixes them, which can brighten a weak or forbidden transition, though not one that parity forbids, and can shrink the spread between polarisations. r²SCAN misplaces the f levels of uranium, so the transitions from or to them are unreliable.", "The remaining notes are on the crystal's structure and ground state.", "In its magnetic order, a distortion strains the crystal by up to 0.3%, which is averaged out in the structure that is given."]}, "run_times": {"this_property": ["HSE06 single point with band energies, 2 runs (22 atoms, 18 k-points, bands at 7 k-points, spin-polarised): 38 to 48 min each on 32 vCPUs (Intel Xeon).", "PBEsol+U single point, 2 runs (22 atoms, 8 k-points, spin-polarised): 30 s to 2.9 min each on 4 vCPUs (Intel Xeon).", "PBEsol+U single point (22 atoms, 8 k-points, spin-polarised): 4.2 min on 16 vCPUs (Intel Xeon).", "PBEsol+U search for the lowest filling of the orbitals (22 atoms, 8 k-points, spin-polarised, light settings): 15 min on 4 vCPUs (Intel Xeon).", "r²SCAN single point with independent-particle optics, with its SCF unconverged (22 atoms, 90 k-points, 141 empty bands, spin-polarised): 4.0 min on 16 vCPUs (AMD EPYC).", "r²SCAN single point with independent-particle optics (22 atoms, 90 k-points, 141 empty bands, k·p interpolation between the k-points, spin-polarised): 55 min on 32 vCPUs (Intel Xeon).", "r²SCAN single point with independent-particle optics (22 atoms, 90 k-points, 1 k-point for the optics, 77 empty bands, spin-polarised): 24 min on 16 vCPUs (Intel Xeon).", "Together these used 85 vCPU-hours."]}}